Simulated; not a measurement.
{"formula": "NbFeSi", "space_group": "Pnma", "property": "magnetic ordering temperature, exchange couplings and magnons", "method": {"name": "r²SCAN linear response, with a classical Monte Carlo", "program": "The DFT code and UppASD 6.0.2"}, "notes": ["The spins are turned slightly, with all the electrons free to relax, and the energy is mapped on E = −Σ J e·e over pairs of unit vectors, so a positive J favours parallel spins.", "The Curie–Weiss temperature is much rougher than an ordering temperature, and can have the wrong sign where couplings compete.", "A coupling's neighbours are the number of such pairs that an atom of its first site has, on average.", "The remaining notes are on the crystal's structure and ground state.", "r²SCAN can give a metal moments that are too large, or that the real one lacks, and can choose the wrong order."], "caution": "Some of these results are doubtful; see the notes after them.", "structure": {"cell": {"a": 6.33, "b": 3.517, "c": 7.475}, "sites": [["Nb", "4c", 0.0342, 0.25, 0.1677], ["Fe", "4c", 0.1355, 0.25, 0.5623], ["Si", "4c", 0.2654, 0.25, 0.8683]], "relaxed_in": "r²SCAN", "starting_structure": "a calculated one from the Materials Project"}, "values": {"neel_temperature_K": 549, "mean_field_temperature_K": 974, "curie_weiss_temperature_K": 554, "model_keeps_the_order": true, "magnon_bandwidth_meV": 407, "fastest_magnon_speed_km_per_s": 35, "slowest_magnon_speed_km_per_s": 18, "mean_spins_with_what_they_induce_μB": {"Fe": 2.21}, "chief_couplings": [{"pair": "Fe–Fe", "distance_Å": 2.63, "neighbours": 2, "spins": "parallel", "J_meV": 88.7}, {"pair": "Fe–Fe", "distance_Å": 3.52, "neighbours": 2, "spins": "parallel", "J_meV": 5.7}, {"pair": "Fe–Fe", "distance_Å": 4.23, "neighbours": 2, "spins": "opposed", "J_meV": -24.8}, {"pair": "Fe–Fe", "distance_Å": 4.38, "neighbours": 4, "spins": "opposed", "J_meV": 13.5}, {"pair": "Fe–Fe", "distance_Å": 5.03, "neighbours": 2, "spins": "parallel", "J_meV": 9.1}, {"pair": "Fe–Fe", "distance_Å": 5.5, "neighbours": 4, "spins": "opposed", "J_meV": -14.0}, {"pair": "Fe–Fe", "distance_Å": 5.63, "neighbours": 2, "spins": "opposed", "J_meV": -7.5}, {"pair": "Fe–Fe", "distance_Å": 5.63, "neighbours": 2, "spins": "parallel", "J_meV": 2.0}]}, "ground_state": {"method": "r²SCAN", "program": "dft", "energy_above_hull_meV_per_atom": 0, "magnetic_order": "antiferromagnetic"}, "notes_on_the_results": {"notes": ["In this calculation it is a metal.", "All of one atom's couplings add up to: Fe +252 meV. In such a sum each counts as positive where it favours this order. The model fades them out between 12 and 24 Å, and each sum is of the faded ones, though the chief couplings are given whole. In the model, parallel spins lie 54 meV per spin above this order, with the structure held.", "In the model this order is stable against every small turn, so no spiral, canting or other order lies lower.", "Couplings that oppose this order cancel 36% of those that favour it. The Monte Carlo's figure is sensitive to errors in that share.", "The magnons are from linear spin-wave theory without anisotropy. The higher magnons would be broadened by the electrons' spin flips.", "The response is on a k-mesh of 512 points, with a smearing of 0.1 eV.", "A metal's distant couplings converge slowly. In our test on 142 metals of up to 16 atoms, by the force theorem, a k-mesh 1.5 times as fine, with the couplings faded out by 36 Å, changed the mean-field temperature by a median 1%. It changed those stiffnesses and magnon speeds that we would give as values by a median 3%, and one in ten by over 14%, and it reversed the order's stability against small turns in 9 of the metals.", "The remaining notes are on the crystal's structure and ground state.", "Learned potentials relaxed some other structures of this formula and put them higher, and DFT didn't calculate them, so one may still be lower."]}, "run_times": {"this_property": ["r²SCAN single point (12 atoms, 96 k-points, spin-polarised, light settings): 15 s on 4 vCPUs (AMD EPYC).", "r²SCAN single point with exchange couplings (12 atoms, 512 k-points, spin-polarised): 13 min on 8 vCPUs (Intel Xeon).", "UppASD, classical Heisenberg Monte Carlo temperature scan with the model's ground state and spin waves (4 spins and 2,776 couplings per cell, supercells of some thousands of spins): 4.7 min on 4 vCPUs (AMD EPYC).", "Together these used 2.1 vCPU-hours."]}}